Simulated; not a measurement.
{"property": "formation energy and charge levels of a defect in a 2D semiconductor or insulator", "host": "monolayer MoSe₂ (2H)", "formula": "MoSe2", "defect": "Sn on a site of Mo beside a vacancy on a site of Se", "symbol": "Sn_Mo–v_Se", "series": ["Atoms on a site of Mo, beside a vacancy on a site of Se, in monolayer MoSe₂, with what is put in changing", "Monolayers with Sn on the site of a cation beside a vacancy on the site of an anion, with the host changing"], "method": "Plane-wave PAW DFT in our DFT code, on a free-standing monolayer that repeats only in its plane, with no symmetry and no vibrations. r²SCAN+rVV10 made 95 rough relaxations in a cell of 48 sites at one k-point, from different sites, remade bonds, random moves and net spins, and from the lowest neutral shapes among 120 relaxations in a learned potential. The search had no starts from the learned potential PET-MAD. In 3,051 other cases its starts gave a neutral form over 0.1 eV (4% of a typical gap) below the other first starts' in 1.0%, and such a form of another defect in 2.4%. That test covered only neutral states. r²SCAN+rVV10 relaxed the lowest few at each charge in the main cell of 108 sites at Γ, and HSE06, which has no dispersion here, relaxed the lowest few of those, and each charge's shape at the next. r²SCAN+rVV10 also tried HSE06's lowest. rev-vdW-DF2 relaxed only r²SCAN+rVV10's lowest, or failing that HSE06's. Each of these three functionals has its own lattice, which is held. Forces were brought under 0.025 eV/Å. The charges from −2 to +2 were tried. The screened hybrid is a single point on HSE06's structure. It is r²SCAN with a share of exact exchange that follows the sheet's calculated screening, from 6% at short range to 100% at long range. Spin–orbit coupling is only in the values that name it, which are single points with any moment along the normal. Each listed charge's lowest state in the main cell was tested by our DFT code's search for lower electronic states. A charged cell is corrected to a lone defect by our own form of the dielectric-slab correction (after Komsa and others, Phys. Rev. X 4, 031044), with r²SCAN+rVV10's static polarisabilities and the far atoms' potentials.", "lab_check_and_known_error": "This kind missed its lab check for levels, sites and ionisation energies, and passed it for the type of doping. The levels were measured by tunnelling in Mo and W dichalcogenides on substrates, while these sheets are free, and are themselves uncertain by 0.1 to 0.35 eV. With spin–orbit shifts added, HSE06's one-electron levels missed 21 measured depths by 0.30 eV on average (14% of the gap, against a mark of 10%), mostly by being shallower, and ordered 87% of clearly different pairs rightly. Its charge transition levels missed 12 by 0.29 eV (15%), the screened hybrid's by 0.27 (14%), and both ordered only 55% rightly. HSE06 had the measured type of doping in 24 of 26 cases, and the site, shape or spin in 10 of 14, some of them measured on thicker crystals, and two hosts' ionisation energies missed by 3% on average. Before doubtful measurements were set aside those were 25 of 29, 10 of 15 and, for three hosts, 6%. No formation energy was checked against a measurement. In r²SCAN+rVV10, and mostly in Mo and W dichalcogenides, a cell about twice as large moved formation energies and levels by 0.02 eV on average (under 1% of the mean energy or gap), though a shallow carrier's can move by 0.2. In that functional VASP repeated 49 formation energies to 0.02 eV on average (0.7% of their mean size), and 99 levels to under 0.01 eV (0.3% of the gap). In 59 cases from across this kind, a search with three times the starts found an HSE06 state that was over 0.1 eV lower (4% of a typical gap) at 10 of 195 charges, by up to 0.85 eV, though at none in a Mo or W dichalcogenide.", "definitions": "A defect counts as named while its guests stay near their sites and no other atom leaves its own by most of a bond. Other defects of the same atoms, such as swaps, weren't searched in full. Charge transition levels are thermodynamic, between the lowest shapes and spins found at each charge, and include the weakly screened energy of charging a sheet in vacuum. Of the band gaps, only the screened hybrid's and G₀W₀'s have that energy too, so a level just beyond another method's edge (a negative depth) can be inside a free sheet's gap. The screened hybrid's depths can be a few tenths of an eV too large, as its gap is mostly wider than G₀W₀'s and lacks spin–orbit coupling. A substrate or a dielectric would narrow the gap, and make donors and acceptors shallower. A carrier spreads over the cell if its mean weight on the outer half of the atoms is over 60% of that on all. A charge that is only such a carrier isn't counted, and a method that doesn't hold a charge has no value for its levels. A defect that is positive at mid-gap acts as a donor, and one that is negative as an acceptor, while a neutral one may still be a deep trap. There two charges are given where a level lies within 0.1 eV, and a neutral defect's spread carrier counts as given up. The screening length is 2π times the in-plane polarisability. One-electron levels are Kohn–Sham eigenvalues above that method's valence band, aligned by the far atoms with no charge correction. They're among the ten bands on either side of the last filled one, less those that spread over the cell. Without spin or spin–orbit coupling each holds two electrons. HSE06's solid reservoirs have r²SCAN+rVV10's cells, which are scaled to its own minimum unless they hold layers, chains or molecules. In a limit that is rich in one of the host's elements, the monolayer sets the other's, and no further compound is considered. A method in which the monolayer is unstable against its elements has no such limits. Heights count from the bent sheet, and nearest atoms are in Å from the defect's middle, with z along the normal. Moments are Hirshfeld's. A small v is a vacancy.", "notes": ["Sn_Mo–v_Se(+1) is counted, in r²SCAN+rVV10 and the runs that start from it, with another shape. There: One Sn lies 0.64 Å along the normal and 0.67 Å sideways from a site of Mo, with 4 Se at 2.62, 2.68, 2.72 and 2.91 Å and 3 Mo at 2.80, 3.08 and 3.19 Å. From it, that site's other neighbours are 1 Se at 3.58 Å. A site of Se is empty, and around it Mo–Mo is 3.25 Å, against 3.30 Å in the perfect sheet. The two sites are 2.53 Å apart. The sheet bends by 0.2 Å across the cell.", "Sn_Mo–v_Se(+1) has another spin within 0.05 eV in HSE06, so its spin is undecided.", "Sn_Mo–v_Se(+1) has opposed moments in HSE06, which favours them, so it may be a broken-symmetry stand-in for the true spin state. Its largest moment is 0.7 μB there, and 0.4 in r²SCAN+rVV10.", "Sn_Mo–v_Se(0) is counted, in r²SCAN+rVV10 and the runs that start from it, with another shape. There: One Sn lies 0.16 Å along the normal and 0.42 Å sideways from a site of Mo, with 5 Se at 2.72, 2.75 (×2), 2.79 and 2.81 Å and 4 Mo at 2.95, 3.03, 3.31 and 3.45 Å. A site of Se is empty, and around it Mo–Mo is 3.16 Å, against 3.30 Å in the perfect sheet. The two sites are 2.53 Å apart.", "Sn_Mo–v_Se(0) has another spin within 0.05 eV in HSE06, so its spin is undecided.", "Sn_Mo–v_Se(-2) has opposed moments in HSE06, which favours them, so it may be a broken-symmetry stand-in for the true spin state. Its largest moment is 0.4 μB there, and 0.0 in r²SCAN+rVV10.", "In r²SCAN+rVV10 the level to the charge +2 lies well inside the valence band, and isn't listed.", "In HSE06 the charge -2 is stable over less than 0.15 eV, which is within the method's error."], "host_values": {"lattice_constants_Å": {"HSE06": [3.281], "r²SCAN+rVV10": [3.304], "rev-vdW-DF2": [3.304]}, "bonds_in_HSE06_Å": {"Mo–Se": [2.51]}, "band_gap_eV": {"HSE06": 1.98, "screened hybrid": 2.44, "r²SCAN+rVV10": 1.57, "rev-vdW-DF2": 1.49, "r²SCAN+rVV10 with spin–orbit coupling": 1.46, "G₀W₀ from r²SCAN, on HSE06's structure": 2.18}, "valence_band_from_the_vacuum_eV": {"HSE06": -5.72, "screened hybrid": -5.99, "r²SCAN+rVV10": -5.58, "rev-vdW-DF2": -5.53, "r²SCAN+rVV10 with spin–orbit coupling": -5.48}, "static_screening_length_in_r²SCAN+rVV10_Å": 49.5, "carriers_trapped_by_the_perfect_sheet": {"about": "In the same cells and methods, the sheet with no defect was searched for a pair of holes or of electrons that traps itself, from joined atoms and broken bonds, and in HSE06 for a single carrier, from a few distortions. A positive depth means that they are lower trapped than in the band, and a negative one that the state is metastable. No barrier to trapping was calculated, and none of this was checked against a measurement.", "states": [{"carriers": "an electron", "structure_in_HSE06": "No bond is made or broken. The largest moment is 0.53 μB, on Mo.", "transition": "(0/-1)", "below_the_conduction_band_eV": {"HSE06": -0.29, "screened hybrid": -0.07}}]}, "formation_energy_eV_per_formula_unit": {"HSE06": -2.31, "r²SCAN+rVV10": -2.05, "rev-vdW-DF2": -1.85}}, "formation_energy_when_neutral_eV": {"caution": "Some of these results are doubtful; see the notes after them.", "from α-Sn, bcc Mo and solid Se (P3_121)": {"HSE06": 6.33, "r²SCAN+rVV10": 6.0, "rev-vdW-DF2": 5.73}, "on the two limits": "They are lower bounds, since a guest's own compounds with the host's elements may form first, which can raise them by several eV.", "Mo-rich, with Sn from α-Sn": {"HSE06": 5.17, "r²SCAN+rVV10": 4.98, "rev-vdW-DF2": 4.81}, "Se-rich, with Sn from α-Sn": {"HSE06": 4.02, "r²SCAN+rVV10": 3.95, "rev-vdW-DF2": 3.88}, "notes_on_the_results": {"caution": ["At the charge 0, r²SCAN+rVV10 has another shape or spin than HSE06, and rev-vdW-DF2 starts from that."]}}, "energy_to_part_it_into_its_two_neutral_defects_eV": {"HSE06": 1.21, "r²SCAN+rVV10": 1.18, "rev-vdW-DF2": 1.28}, "charge_with_the_Fermi_level_at_mid_gap": {"HSE06": "0 or -1", "screened hybrid": "0 or -1", "r²SCAN+rVV10": "0 or -1", "rev-vdW-DF2": "0 or -1"}, "charges_stable_within_the_gap": {"HSE06": [1, 0, -1, -2], "screened hybrid": [1, 0, -1, -2]}, "charge_transition_levels": [{"transition": "(+1/0)", "from_the_vacuum_eV": {"HSE06": -5.51, "screened hybrid": -5.52, "r²SCAN+rVV10": -5.54, "rev-vdW-DF2": -5.49, "r²SCAN+rVV10 with spin–orbit coupling": -5.52}, "above_the_valence_band_eV": {"HSE06": 0.21, "screened hybrid": 0.47, "r²SCAN+rVV10": 0.04, "rev-vdW-DF2": 0.05, "r²SCAN+rVV10 with spin–orbit coupling": -0.04}, "below_the_conduction_band_eV": {"HSE06": 1.76, "screened hybrid": 1.97, "r²SCAN+rVV10": 1.53, "rev-vdW-DF2": 1.45, "r²SCAN+rVV10 with spin–orbit coupling": 1.5}, "notes_on_the_results": {"caution": ["At the charge +1, r²SCAN+rVV10 has another shape or spin than HSE06, and rev-vdW-DF2 starts from that. At the charge 0, r²SCAN+rVV10 has another shape or spin than HSE06, and rev-vdW-DF2 starts from that."]}}, {"transition": "(0/-1)", "caution": "Some of these results are doubtful; see the notes after them.", "from_the_vacuum_eV": {"HSE06": -4.71, "screened hybrid": -4.7, "r²SCAN+rVV10": -4.72, "rev-vdW-DF2": -4.76, "r²SCAN+rVV10 with spin–orbit coupling": -4.72}, "above_the_valence_band_eV": {"HSE06": 1.02, "screened hybrid": 1.28, "r²SCAN+rVV10": 0.86, "rev-vdW-DF2": 0.77, "r²SCAN+rVV10 with spin–orbit coupling": 0.76}, "below_the_conduction_band_eV": {"HSE06": 0.96, "screened hybrid": 1.15, "r²SCAN+rVV10": 0.71, "rev-vdW-DF2": 0.72, "r²SCAN+rVV10 with spin–orbit coupling": 0.7}, "notes_on_the_results": {"caution": ["At the charge 0, r²SCAN+rVV10 has another shape or spin than HSE06, and rev-vdW-DF2 starts from that."]}}, {"transition": "(-1/-2)", "from_the_vacuum_eV": {"HSE06": -3.82, "screened hybrid": -3.83, "r²SCAN+rVV10": -3.87, "rev-vdW-DF2": -3.9, "r²SCAN+rVV10 with spin–orbit coupling": -3.86}, "above_the_valence_band_eV": {"HSE06": 1.91, "screened hybrid": 2.15, "r²SCAN+rVV10": 1.71, "rev-vdW-DF2": 1.63, "r²SCAN+rVV10 with spin–orbit coupling": 1.62}, "below_the_conduction_band_eV": {"HSE06": 0.07, "screened hybrid": 0.28, "r²SCAN+rVV10": -0.14, "rev-vdW-DF2": -0.14, "r²SCAN+rVV10 with spin–orbit coupling": -0.16}}], "agreement_of_the_methods": "HSE06, r²SCAN+rVV10 and rev-vdW-DF2 agree on the sign of the formation energy from the elements, and span 0.60 eV, or 9% of the largest. HSE06, screened hybrid, r²SCAN+rVV10 and rev-vdW-DF2 agree on its charge at mid-gap, though a level lies close to there. From the vacuum, the 4 functionals' (+1/0) levels span 0.05 eV, or 3% of HSE06's gap. From the vacuum, the 4 functionals' (0/-1) levels span 0.06 eV, or 3% of HSE06's gap. From the vacuum, the 4 functionals' (-1/-2) levels span 0.08 eV, or 4% of HSE06's gap.", "states": [{"charge": 1, "method": "HSE06", "net_spin_μB": 1, "structure": "One Sn lies 0.21 Å along the normal and 0.38 Å sideways from a site of Mo, with 5 Se at 2.71 (×2), 2.74, 2.78 and 2.85 Å and 4 Mo at 3.02 (×2), 3.37 and 3.41 Å. A site of Se is empty, and around it Mo–Mo is 3.16 Å, against 3.28 Å in the perfect sheet. The two sites are 2.52 Å apart.", "largest_moments_μB": ["Mo 0.74", "Mo -0.66", "Mo 0.48", "Mo 0.39", "Mo -0.25", "Mo 0.22", "Mo 0.06"], "Bader_charges_e": ["Sn +0.92"], "one_electron_levels_in_the_gap_eV": {"HSE06": ["0.01: up, filled, 52% on Mo, 44% on Se", "0.90: up, empty, 61% on Mo, 35% on Se", "1.25: up, empty, 57% on Mo, 34% on Se, 8% on Sn", "1.60: up, empty, 69% on Mo, 27% on Se", "1.82: up, empty, 65% on Mo, 32% on Se", "0.81: down, empty, 63% on Mo, 33% on Se", "1.03: down, empty, 69% on Mo, 25% on Se, 6% on Sn", "1.33: down, empty, 59% on Mo, 35% on Se, 6% on Sn", "1.67: down, empty, 68% on Mo, 28% on Se", "1.95: down, empty, 68% on Mo, 29% on Se"], "r²SCAN+rVV10 with spin–orbit coupling": ["0.34: empty", "0.39: empty", "0.51: empty", "0.83 (×2): empty", "1.05: empty", "1.09: empty", "1.35: empty"]}, "charge_correction_eV": 0.69, "nearest_atoms": ["Sn -0.01 -0.76 0.16", "Se -1.65 -2.09 -1.60", "Se 1.67 -2.11 -1.60", "Se 1.75 -2.11 1.70", "Se -1.74 -2.12 1.72", "Mo 1.59 1.79 -0.22", "Mo -1.57 1.80 -0.21", "Se 0.01 1.02 -2.06", "Se 3.17 0.80 1.53", "Se -3.15 0.80 1.54", "Se 1.59 3.55 1.55", "Se -1.57 3.55 1.56", "Mo 3.37 -1.14 -0.04", "Mo 1.72 -4.03 0.04", "Mo -1.69 -4.04 0.05", "Mo -3.36 -1.14 -0.03"], "next_states_found": [{"higher_by_eV": {"HSE06": 0.03}, "net_spin_μB": 3, "structure": "One Sn lies 0.29 Å along the normal and 0.37 Å sideways from a site of Mo, with 5 Se at 2.68 (×2), 2.79 (×2) and 2.88 Å and 4 Mo at 3.03 (×2) and 3.40 (×2) Å. A site of Se is empty, and around it Mo–Mo is 3.14 Å, against 3.28 Å in the perfect sheet. The two sites are 2.51 Å apart."}, {"higher_by_eV": {"HSE06": 0.06}, "net_spin_μB": 1, "structure": "One Sn lies 0.63 Å along the normal and 0.64 Å sideways from a site of Mo, with 4 Se at 2.60, 2.67, 2.70 and 2.90 Å and 3 Mo at 2.80, 3.06 and 3.18 Å. From it, that site's other neighbours are 1 Se at 3.53 Å. A site of Se is empty, and around it Mo–Mo is 3.21 Å, against 3.28 Å in the perfect sheet. The two sites are 2.51 Å apart. The sheet bends by 0.2 Å across the cell."}]}, {"charge": 0, "method": "HSE06", "net_spin_μB": 2, "structure": "One Sn lies 0.47 Å along the normal and 0.58 Å sideways from a site of Mo, with 4 Se at 2.65, 2.67 (×2) and 2.84 Å and 3 Mo at 2.81, 3.06 and 3.13 Å. From it, that site's other neighbours are 1 Se at 3.36 Å. A site of Se is empty, and around it Mo–Mo is 3.19 Å, against 3.28 Å in the perfect sheet. The two sites are 2.51 Å apart.", "largest_moments_μB": ["Mo 0.64", "Mo 0.53", "Mo 0.43", "Mo 0.13", "Se 0.12", "Se 0.09", "Mo 0.07"], "Bader_charges_e": ["Sn +0.86"], "one_electron_levels_in_the_gap_eV": {"HSE06": ["0.02: up, filled, 50% on Mo, 45% on Se, 5% on Sn", "0.24: up, filled, 56% on Mo, 41% on Se", "1.41: up, empty, 69% on Mo, 26% on Se", "1.65: up, empty, 59% on Mo, 34% on Se, 7% on Sn", "1.81: up, empty, 67% on Mo, 31% on Se", "0.17: down, filled, 52% on Se, 44% on Mo", "1.01: down, empty, 62% on Mo, 34% on Se", "1.31: down, empty, 64% on Mo, 33% on Se", "1.71: down, empty, 69% on Mo, 27% on Se, 5% on Sn", "1.76: down, empty, 57% on Mo, 36% on Se, 7% on Sn"], "r²SCAN+rVV10 with spin–orbit coupling": ["0.06: filled", "0.14: filled", "0.18: filled", "0.54: empty", "0.63: empty", "0.98: empty", "1.11: empty", "1.16: empty", "1.25: empty", "1.39: empty"]}, "nearest_atoms": ["Sn 0.12 -0.68 0.44", "Se 1.37 -2.12 -1.44", "Se -1.81 -2.16 1.55", "Mo 1.51 1.70 -0.09", "Mo -1.68 1.71 -0.21", "Se 1.69 -2.26 1.89", "Se -1.89 -2.26 -1.74", "Se -0.09 0.85 -1.94", "Mo 3.19 -1.15 0.08", "Se -3.28 0.66 1.48", "Se -1.70 3.46 1.57", "Se 3.11 0.77 1.67", "Se 1.48 3.51 1.62", "Mo 1.59 -4.10 0.10", "Mo -3.48 -1.25 -0.15", "Mo -1.85 -4.12 -0.04"], "next_states_found": [{"higher_by_eV": {"HSE06": 0.0}, "net_spin_μB": 2, "structure": "One Sn lies 0.16 Å along the normal and 0.42 Å sideways from a site of Mo, with 5 Se at 2.69, 2.71, 2.75, 2.79 and 2.83 Å and 4 Mo at 2.91, 3.04, 3.24 and 3.49 Å. A site of Se is empty, and around it Mo–Mo is 3.15 Å, against 3.28 Å in the perfect sheet. The two sites are 2.52 Å apart."}, {"higher_by_eV": {"HSE06": 0.0}, "net_spin_μB": 0, "structure": "One Sn lies 0.43 Å along the normal and 0.58 Å sideways from a site of Mo, with 4 Se at 2.65 (×2), 2.69 and 2.84 Å and 3 Mo at 2.82, 3.06 and 3.12 Å. From it, that site's other neighbours are 1 Se at 3.33 Å. A site of Se is empty, and around it Mo–Mo is 3.19 Å, against 3.28 Å in the perfect sheet. The two sites are 2.52 Å apart. Its moments are opposed (a broken-symmetry state), so this isn't a true gap between multiplets."}]}, {"charge": -1, "method": "HSE06", "net_spin_μB": 1, "structure": "One Sn lies 0.41 Å along the normal and 0.58 Å sideways from a site of Mo, with 4 Se at 2.63, 2.66, 2.69 and 2.84 Å and 3 Mo at 2.83, 3.00 and 3.16 Å. From it, that site's other neighbours are 1 Se at 3.26 Å. A site of Se is empty, and around it Mo–Mo is 3.17 Å, against 3.28 Å in the perfect sheet. The two sites are 2.51 Å apart.", "largest_moments_μB": ["Mo 0.64", "Mo 0.48", "Mo -0.27", "Se 0.19", "Mo -0.09", "Mo -0.07", "Mo 0.06"], "Bader_charges_e": ["Sn +0.87"], "one_electron_levels_in_the_gap_eV": {"HSE06": ["0.16: up, filled, 54% on Se, 43% on Mo", "0.33 (×2): up, filled, 61% on Mo, 35% on Se", "1.60: up, empty, 69% on Mo, 26% on Se, 5% on Sn", "1.74: up, empty, 60% on Mo, 33% on Se, 7% on Sn", "0.04: down, filled, 58% on Se, 39% on Mo", "0.24: down, filled, 48% on Mo, 48% on Se", "0.40: down, filled, 64% on Mo, 33% on Se", "1.32: down, empty, 57% on Mo, 41% on Se", "1.72: down, empty, 56% on Mo, 36% on Se, 8% on Sn", "1.82: down, empty, 69% on Mo, 27% on Se"], "r²SCAN+rVV10 with spin–orbit coupling": ["0.13: filled", "0.19: filled", "0.27: filled", "0.34 (×2): filled", "0.85: empty", "1.10: empty", "1.20: empty", "1.24: empty", "1.30: empty"]}, "charge_correction_eV": 0.73, "nearest_atoms": ["Sn 0.10 -0.67 0.36", "Se 1.36 -2.11 -1.45", "Se -1.77 -2.20 1.55", "Mo -1.64 1.69 -0.22", "Mo 1.53 1.72 -0.13", "Se -1.84 -2.28 -1.71", "Se 1.66 -2.23 1.85", "Se -0.04 0.90 -2.00", "Se -3.23 0.66 1.48", "Mo 3.21 -1.16 0.05", "Se -1.67 3.45 1.55", "Se 3.10 0.76 1.63", "Se 1.50 3.51 1.60", "Mo -3.43 -1.26 -0.15", "Mo 1.57 -4.11 0.10", "Mo -1.82 -4.14 -0.02"], "next_states_found": [{"higher_by_eV": {"HSE06": 0.01}, "net_spin_μB": 1, "structure": "One Sn lies 0.09 Å along the normal and 0.40 Å sideways from a site of Mo, with 5 Se at 2.74 (×4) and 2.76 Å and 4 Mo at 2.95 (×2) and 3.35 (×2) Å. A site of Se is empty, and around it Mo–Mo is 3.16 Å, against 3.28 Å in the perfect sheet. The two sites are 2.52 Å apart."}, {"higher_by_eV": {"HSE06": 0.27}, "net_spin_μB": 3, "structure": "One Sn lies 0.60 Å along the normal and 0.67 Å sideways from a site of Mo, with 4 Se at 2.65, 2.67, 2.72 and 2.83 Å and 3 Mo at 2.74, 3.13 and 3.16 Å. From it, that site's other neighbours are 1 Se at 3.52 Å. A site of Se is empty, and around it Mo–Mo is 3.39 Å, against 3.28 Å in the perfect sheet. The two sites are 2.52 Å apart. The sheet bends by 0.2 Å across the cell."}]}, {"charge": -2, "method": "HSE06", "net_spin_μB": 0, "structure": "One Sn lies 0.10 Å along the normal and 0.41 Å sideways from a site of Mo, with 5 Se at 2.73 (×4) and 2.75 Å and 4 Mo at 2.96 (×2) and 3.37 (×2) Å. A site of Se is empty, and around it Mo–Mo is 3.15 Å, against 3.28 Å in the perfect sheet. The two sites are 2.51 Å apart.", "largest_moments_μB": ["Mo 0.36", "Mo -0.35", "Mo -0.30", "Mo 0.28", "Mo 0.21", "Mo -0.21"], "Bader_charges_e": ["Sn +0.98"], "one_electron_levels_in_the_gap_eV": {"HSE06": ["0.02: up, filled, 54% on Mo, 43% on Se", "0.06: up, filled, 80% on Se, 17% on Mo", "0.29: up, filled, 53% on Se, 43% on Mo", "0.55: up, filled, 60% on Mo, 36% on Se", "0.65: up, filled, 66% on Mo, 29% on Se", "1.81: up, empty, 58% on Mo, 35% on Se, 8% on Sn", "1.93: up, empty, 75% on Mo, 23% on Se", "0.02: down, filled, 53% on Mo, 44% on Se", "0.07: down, filled, 80% on Se, 17% on Mo", "0.29: down, filled, 53% on Se, 44% on Mo", "0.55: down, filled, 61% on Mo, 36% on Se", "0.65: down, filled, 66% on Mo, 30% on Se", "1.81: down, empty, 57% on Mo, 35% on Se, 8% on Sn", "1.93: down, empty, 75% on Mo, 23% on Se"], "r²SCAN+rVV10 with spin–orbit coupling": ["0.04 (×2): filled", "0.26 (×2): filled", "0.52 (×2): filled", "0.58 (×2): filled", "1.37 (×4): empty"]}, "charge_correction_eV": 2.92, "nearest_atoms": ["Sn 0.00 -0.74 0.02", "Se -1.65 -2.15 -1.63", "Se 1.65 -2.15 -1.63", "Se -1.69 -2.13 1.64", "Se 1.69 -2.13 1.64", "Mo 1.58 1.75 -0.21", "Mo -1.58 1.75 -0.21", "Se 0.00 1.00 -2.11", "Se -3.15 0.78 1.55", "Se 3.15 0.78 1.55", "Se -1.58 3.52 1.54", "Se 1.57 3.52 1.54", "Mo 3.35 -1.12 -0.05", "Mo -3.35 -1.12 -0.05", "Mo -1.72 -4.07 0.01", "Mo 1.72 -4.07 0.02"], "next_states_found": [{"higher_by_eV": {"HSE06": 0.14}, "net_spin_μB": 2, "structure": "One Sn lies 0.50 Å along the normal and 0.69 Å sideways from a site of Mo, with 4 Se at 2.66, 2.69, 2.72 and 2.84 Å and 3 Mo at 2.80, 2.96 and 3.20 Å. From it, that site's other neighbours are 1 Se at 3.38 Å. A site of Se is empty, and around it Mo–Mo is 3.36 Å, against 3.28 Å in the perfect sheet. The two sites are 2.52 Å apart. The sheet bends by 0.2 Å across the cell. Its moments are opposed (a broken-symmetry state), so this isn't a true gap between multiplets."}]}], "lowest_neutral_shapes_of_the_search": [{"method": "r²SCAN+rVV10, roughly, in the small cell", "above_the_lowest_eV": 0.0, "net_spin_μB": 2, "structure": "One Sn lies 0.56 Å along the normal and 0.61 Å sideways from a site of Mo, with 4 Se at 2.64, 2.69 (×2) and 2.86 Å and 3 Mo at 2.82, 3.11 and 3.13 Å. From it, that site's other neighbours are 1 Se at 3.47 Å. A site of Se is empty, and around it Mo–Mo is 3.24 Å, against 3.30 Å in the perfect sheet. The two sites are 2.53 Å apart."}, {"method": "r²SCAN+rVV10, roughly, in the small cell", "above_the_lowest_eV": 0.27, "net_spin_μB": 2, "structure": "One Sn lies 0.18 Å along the normal and 0.46 Å sideways from a site of Mo, with 5 Se at 2.58 (×3), 2.61 and 2.64 Å and 4 Mo at 2.99, 3.01, 3.47 and 3.49 Å. A site of Se is empty, and around it Mo–Mo is 3.43 Å, against 3.30 Å in the perfect sheet. The two sites are 2.52 Å apart."}, {"method": "r²SCAN+rVV10, roughly, in the small cell", "above_the_lowest_eV": 0.43, "net_spin_μB": 4, "structure": "One Sn lies 0.54 Å along the normal and 0.55 Å sideways from a site of Mo, with 4 Se at 2.68, 2.71, 2.82 and 2.92 Å and 4 Mo at 2.94, 2.98, 3.41 and 3.51 Å. From it, that site's other neighbours are 1 Se at 3.12 Å. A site of Se is empty, and around it Mo–Mo is 3.37 Å, against 3.30 Å in the perfect sheet. The two sites are 2.53 Å apart."}], "run_times": ["r²SCAN+rVV10 single point in our DFT code (48 atoms): 16 s on 4 vCPUs (AMD EPYC).", "r²SCAN+rVV10 rough relaxations of the search, up to eight in turn, in our DFT code, 23 runs (47 atoms): 61 to 1,939 s each on 4 vCPUs (AMD EPYC, AMD EPYC 9755).", "relaxations with a learned potential, and not DFT (47 atoms): 11 s on one shared H100.", "r²SCAN+rVV10 single point in our DFT code, 6 runs (107 to 108 atoms): 37 to 213 s each on 16 vCPUs (AMD EPYC, AMD EPYC 9755).", "r²SCAN+rVV10 relaxation in our DFT code, 19 runs (107 atoms): 103 to 449 s each on 16 vCPUs (AMD EPYC 9755, Intel Xeon 6975P-C).", "HSE06 single point in our DFT code (108 atoms): 18 s on one H200.", "HSE06 relaxation in our DFT code, 18 runs (107 atoms): 13 to 81 s each on one H100.", "HSE06 search for a lower electronic state in our DFT code, 7 runs (107 atoms): 45 to 84 s each on one H100.", "r²SCAN+rVV10 search for a lower electronic state in our DFT code, 8 runs (107 atoms): 400 to 1,342 s each on 16 vCPUs (AMD EPYC 9755, Intel Xeon 6975P-C, Intel Xeon Platinum 8488C).", "screened hybrid single point in our DFT code (108 atoms): 23 s on one H200.", "screened hybrid single point with a search for a lower electronic state in our DFT code, 4 runs (107 atoms): 111 to 183 s each on one H100.", "rev-vdW-DF2 single point in our DFT code (108 atoms): 30 s on 16 vCPUs (AMD EPYC).", "rev-vdW-DF2 relaxation with a search for a lower electronic state in our DFT code, 4 runs (107 atoms): 123 to 425 s each on 16 vCPUs (AMD EPYC 9755).", "r²SCAN+rVV10 spin–orbit single point in our DFT code (108 atoms): 14 s on one H200.", "r²SCAN+rVV10 spin–orbit single point with a search for a lower electronic state in our DFT code, 4 runs (107 atoms): 20 to 54 s each on one H100."]}